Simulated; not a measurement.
{"formula": "NaO3", "space_group": "Imm2", "property": "lattice thermal conductivity", "of": {"temperature_K": 600}, "method": {"name": "the phonons' Boltzmann equation with three-phonon, four-phonon and isotope scattering but none by spins, and wave-like tunnelling between branches, on forces from r²SCAN", "program": "The DFT code, phono3py 4.13 and FourPhonon 1.3, with our own scripts for the force constants", "known_error": "In our tests near 300 K, some in PBEsol, crystals that were too anharmonic for this method or had imaginary modes came out at 0.3 to 4 times the measured value."}, "notes": ["An element's sites are numbered in the order in which the structure lists them.", "Wavevectors q are in the reciprocal axes of the conventional cell.", "The remaining notes are on the crystal's structure and ground state.", "r²SCAN can choose the wrong magnetic order, or give one to a crystal that really has none."], "caution": "Some of these results are doubtful; see the notes after them.", "structure": {"cell": {"a": 3.433, "b": 5.307, "c": 5.684}, "sites": [["Na", "2a", 0, 0, 0], ["O", "2a", 0, 0, 0.4871], ["O", "4d", 0, 0.21, 0.6186]], "relaxed_in": "r²SCAN", "starting_structure": "a measured one from the Crystallography Open Database"}, "values": {"conductivity_W_per_m_K": null}, "ground_state": {"method": "r²SCAN", "program": "dft", "energy_above_hull_meV_per_atom": 31, "magnetic_order": "antiferromagnetic"}, "notes_on_the_results": {"notes": ["The conductivity isn't settled, since the calculation gives its phonons a mean width of 69.7% of their frequencies, counting none as over 100%, which is too wide for the method, whose limit is 8%. That width may be the method's error, since the crystal has stiff bonds, with phonons up to 1095 cm⁻¹, and where such bonds swing, as in a molecular ion, this method can overstate four-phonon scattering. Without four-phonon scattering, whose calculated rates are unsure once they are so high, the mean width would be 5.7%. The fitted force constants give no imaginary phonon.", "The solution itself came to 0.88 W/(m K), as a mean over directions. That and the figures below may be far off, and count as no values. In our tests, crystals that were too anharmonic mostly came out at 0.4 to 0.9 times their measured conductivities, but CuI at 4 times. The force constants were fitted to the forces in 140 randomly displaced supercells, with Born charges found by perturbation theory with PBEsol, on the crystal as relaxed in that.", "By direction, the solution came to 0.33 W/(m K) along a, 1.49 along b and 0.81 along c.", "The forces are those of the antiferromagnetic state that was calculated, at 0 K. Its spins then have less symmetry than the crystal, so the fit averages the force constants over their domains, and misses the harmonic forces by 1.8%. Heat that the spins carry is left out, and so is their scattering of phonons. That scattering would lower the lattice's part, above all where the spins are disordered. In our test at 300 K, MnF₂, MnO and MnTe, and NiO and Fe₂O₃ with a U, came out at 0.7 to 1.4 times their measured conductivities, but Cr₂O₃ at 3.4 times.", "The heat capacity is 2.92 MJ/(m³ K). In displacements as large as classical thermal motion's, the cubic forces are 29% of the harmonic ones. The strongest bonds set that figure, which says little of a loosely held atom. Over all the modes, most of which carry little heat, the phonons' widths are on average 69.7% of their frequencies, and would be 5.7% without four-phonon scattering. Four-phonon collisions make 62% of the scattering of those that carry the heat.", "Half of the heat is carried by phonons below 57 cm⁻¹, and nine tenths below 149, in a spectrum that reaches 1095 and whose widest gap runs from 291 to 663. Half is carried by free paths of over 1.6 nm, in modes that hold 0.70% of the heat capacity. Half is carried by phonons that are faster than 2.5 km/s, and half by those that live longer than 0.57 ps. These medians follow whichever modes still carry the heat, so more scattering can raise them. Those figures are of the mean over directions. In the worst one, half of the heat is carried by modes that hold 0.21% of the heat capacity, and the carriers' velocities have a median component that way of 1.8 km/s, and their lifetimes a median of 0.75 ps. In the best, those are 0.49%, 2.5 km/s and 0.45 ps.", "By frequency, in steps of 25 cm⁻¹ from zero, the shares of the heat are 18, 27, 21, 13, 6, 6, 2, 2 and 2%, with 4% above 225. By branch, counted from the lowest at each wavevector, the first 6 carry 15, 34, 36, 6, 2 and 1%, and the other 6 together 6%.", "These are the 8 modes with the largest shares of the heat on this mesh of 4,114 wavevectors, each with its number of equivalent wavevectors, its frequency, speed and lifetime, and their joint share: branch 3 at q = (0, 1/11, 1/11), ×4, 40 cm⁻¹, 5.6 km/s, 2.5 ps, 4.1%; branch 3 at q = (1/17, 0, 1/11), ×4, 30 cm⁻¹, 3.8 km/s, 4.7 ps, 3.6%; branch 1 at q = (1/17, 0, 0), ×2, 10 cm⁻¹, 1.8 km/s, 33 ps, 3.5%; branch 3 at q = (0, 0, 1/11), ×2, 24 cm⁻¹, 4.5 km/s, 4.9 ps, 2.9%; branch 3 at q = (0, 1/11, 0), ×2, 35 cm⁻¹, 6.0 km/s, 1.9 ps, 2.1%; branch 2 at q = (1/17, 1/11, 0), ×4, 20 cm⁻¹, 2.4 km/s, 5.8 ps, 1.8%; branch 2 at q = (0, 1/11, 0), ×2, 16 cm⁻¹, 2.9 km/s, 6.4 ps, 1.7%; branch 3 at q = (0, 1/11, 2/11), ×4, 53 cm⁻¹, 4.5 km/s, 1.8 ps, 1.5%. The modes nearest Γ also stand for the longer waves that the mesh misses, so their shares, and those of the lowest frequencies, depend on the mesh. The four-phonon rates are sampled at random, so the lifetime and share of a mode that is scattered mostly that way can be far off.", "It would be 149% higher without four-phonon scattering, the same with one isotope of each element, and the same by relaxation times, which treat every collision as resisting the flow. The rise without four-phonon scattering is more than those collisions' share suggests, partly since it rests on modes with little other scattering, which are sampled coarsely. Tunnelling between modes gives 73% of it, or 0.64 W/(m K), which is left out of the shares of the heat above. Our own correction for the longest sound waves, which phono3py's mesh samples poorly, gives 3% of the conductivity. In grains of 100 nm, whose walls scatter every phonon, it is 0.86 W/(m K), or 98% as much. That includes 0.64 W/(m K) of tunnelling, which was calculated again with the walls' scattering added to the modes' widths. Of the heat in those grains, tunnelling aside, half is carried below 60 cm⁻¹ and nine tenths below 151, and the lowest three branches carry 84%. With tunnelling, the conductivity within such a grain is 0.32 W/(m K) along a, 1.48 along b and 0.79 along c. Tunnelling isn't calculated again for the mean values without four-phonon scattering and with one isotope of each element, but is held at 0.64 W/(m K).", "By the fitted force constants, the lowest optical mode at Γ is 147 cm⁻¹, moving the atoms mostly along a, with 70% of its kinetic energy on O (69% on O1) and 30% on Na; and the lowest mode of the waves that double the cell, at q = (0, 1/2, 1/2), is 53 cm⁻¹, moving the atoms mostly along a, with 57% of its kinetic energy on O (57% on O2) and 43% on Na. A mode can be low because its atoms are heavy, so these shares needn't show which atom is held most loosely.", "At 600 K its phonons are strongly damped. Heat then also shifts their frequencies, which is left out, and can change the value by a third or more. The widths and the four-phonon share may be too high, and the conductivity too low, since the crystal has stiff bonds, with phonons up to 1095 cm⁻¹, and where such bonds swing, as in a molecular ion, this method can overstate four-phonon scattering.", "A separate calculation of its harmonic spectrum, by frozen waves, found no imaginary mode at its own wavevectors.", "The remaining notes are on the crystal's structure and ground state.", "Where a spin is spread over several atoms, as here, the gap in r²SCAN was typically about half of HSE06's in our tests."]}, "run_times": {"this_property": ["Drawing of randomly displaced supercells: 2 s on 4 vCPUs (AMD EPYC).", "r²SCAN single point, 114 runs (spin-polarised): from 6 s (32 atoms, 12 k-points) to 26 s (40 atoms, 36 k-points) on 16 vCPUs (AMD EPYC), summing to 19 min.", "r²SCAN single point, 30 runs (24 atoms, spin-polarised): from 9 s to 12 s (both of those: 18 k-points) on 4 vCPUs (AMD EPYC), summing to 5.3 min.", "PBEsol single point, 2 runs (8 atoms, spin-polarised): 3 s (96 k-points) and 17 s (384 k-points) on 4 vCPUs.", "PBEsol relaxation (8 atoms, 192 k-points, spin-polarised, 8 steps): 12 s on 4 vCPUs (Intel Xeon Platinum 8488C).", "PBEsol single point with band energies, 2 runs (8 atoms, 384 k-points, spin-polarised): 12 s (bands at 52 k-points) and 22 s (bands at 340 k-points) on 4 vCPUs.", "PBEsol DFPT permittivity and Born charges with their ground state (8 atoms, 243 k-points, further k-points of its own for the field's response, spin-polarised): 25 s on 16 vCPUs (AMD EPYC).", "phono3py and FourPhonon, phonon Boltzmann transport with three-phonon scattering and randomly sampled four-phonon processes, after a fit of force constants to given forces (4 atoms, 4,114 three-phonon q-points): 7.6 min on 16 vCPUs (Intel Xeon).", "Together these used 7.7 vCPU-hours."]}}